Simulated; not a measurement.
{"series": "The residual resistivity of Ta2N (anti-CdI2 type) with vacancies on sites of N", "what_changes": "their number", "about": "These values are gathered from the members' own records, and the series may have further members that aren't given here. A pair of members is compared in the methods that have both. The methods disagree on it if two put it in opposite orders, each by more than any stated margin, and it's otherwise too close to tell if one is within that margin. Signs are counted likewise. A percentage is null where the mean size is within the margin. Agreement between methods doesn't show that they're right.", "quantities": [{"quantity": "the residual resistivity, in µΩ·cm", "methods_and_checks": ["The Kubo–Greenwood formula on plane-wave DFT in VASP, with our own extrapolation from an added scattering rate η to none, in three random supercells of about 200 sites, with their atoms at rest after relaxations by a learned potential and then PBEsol. The cells' scatter leaves a value unsure by several per cent or more, in all the methods alike, so close members' order is unsure. We didn't calculate whether a crystal would hold so much disorder. We compared about 680 of our results with about 3 defects for each 100 sites, in PBEsol, with the dilute limit by another method and program, which they needn't match exactly. In hosts with ample carriers, about 530 defects with no spin gave a median of 0.99 times that limit, with four fifths between 0.78 and 1.22 times, and all between 0.3 and 2.5. Another 70 weak scatterers, whose limit is under 5 µΩ·cm, gave 0.8 to 2.3 times, and 34 that were run with spin 0.2 to 1.9. In semimetals and other hosts with few carriers, 46 gave 0.1 to 3.3 times. That leaves out the cases that we call unresolved and ten whose guests lay in another place, and no larger amount was compared. The functionals share these errors, so their spread is no bound on them. This method narrowly passed its lab check on crystals. r²SCAN (or PBEsol, for three with moments) was off by a factor of 1.32 on average, where our limit for passing is 1.35, against the measured residual resistivities of 21 crystals with 2 to 26% of vacancies or solutes. It gave 0.6 to 1.3 times the measured value, but 3.5 times for one nitride whose perfect crystal is unstable. It put in the right order all ten pairs that differ only in amount, and whose measured values differ by over 20%. None had interstitials or exchanged atoms, and none was of NiAl, TiN, Ru, Mo, Rh or Ir."], "members": [{"member": "3.0 for each 100 of all its sites, which is 9% of its N sites", "note": "In r²SCAN, PBEsol and LDA the cells differ so much that the value is over 15% unsure.", "r²SCAN": 48.0, "PBEsol": 49.7, "LDA": 49.8}, {"member": "6.1 for each 100 of all its sites, which is 18% of its N sites", "note": "A cell changed its shape by 4%, which a film's surroundings might not allow.", "r²SCAN": 77.6, "PBEsol": 79.2, "LDA": 78.9}, {"member": "12.1 for each 100 of all its sites, which is 36% of its N sites", "note": "A cell changed its shape by 8%, which a film's surroundings might not allow. So it may no longer have the named structure.", "r²SCAN": 128.0, "PBEsol": 132.0, "LDA": 131.0}], "agreement": {"margin": 2.0, "all methods": {"on_each_member's_sign": {"agree": 3, "disagree": 0}, "on_each_pair's_order": {"agree": 3, "disagree": 0}}, "PBEsol against r²SCAN": {"on_each_member's_sign": {"agree": 3, "disagree": 0}, "on_each_pair's_order": {"agree": 3, "disagree": 0}, "mean_difference": 2.43, "mean_absolute_difference_as_percent_of_the_mean_size": 2.9, "mean_absolute_difference_in_changes_between_members_as_percent_of_their_mean_size": 3.0}, "LDA against r²SCAN": {"on_each_member's_sign": {"agree": 3, "disagree": 0}, "on_each_pair's_order": {"agree": 3, "disagree": 0}, "mean_difference": 2.03, "mean_absolute_difference_as_percent_of_the_mean_size": 2.4, "mean_absolute_difference_in_changes_between_members_as_percent_of_their_mean_size": 2.1}}}]}